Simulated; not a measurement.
{"formula": "LaGdO2Cl2", "space_group": "P4mm", "property": "band gap", "method": {"name": "HSE06, without phonons or spin–orbit coupling", "program": "dft", "known_error": "In our tests on crystals other than halides to which it gave 4 to 6 eV, HSE06 missed 14 measured band gaps by 0.4 eV on average, nearly always too narrow, and 28 edges of absorption by as much, either way."}, "notes": ["Whether the gap is direct is judged in the zone of the magnetic cell, which is twice as large as the crystal's primitive cell and folds its bands.", "HSE06 with spin–orbit coupling isn't set up here for magnets.", "The remaining notes are on the crystal's structure and ground state.", "r²SCAN can choose the wrong magnetic order, or give one to a crystal that really has none."], "structure": {"cell": {"a": 4.029, "c": 6.857}, "sites": [["La", "1a", 0, 0, 0], ["Gd", "1b", 0.5, 0.5, 0.3443], ["O", "2c", 0.5, 0, 0.1828], ["Cl", "1a", 0, 0, 0.541], ["Cl", "1b", 0.5, 0.5, 0.8013]], "relaxed_in": "r²SCAN", "starting_structure": "a calculated one from the Materials Project"}, "values": {"band_gap_eV": 5.81, "gap_type": "direct", "least_direct_gap_eV": 5.81, "band_gap_with_spin_orbit_eV": null}, "ground_state": {"method": "r²SCAN", "program": "dft", "energy_above_hull_meV_per_atom": 13, "band_gap_eV": 4.54, "magnetic_order": "antiferromagnetic"}, "run_times": {"this_property": ["HSE06 single point with band energies (12 atoms, 32 k-points, bands at 2 k-points, spin-polarised): 38 s on 16 vCPUs (Intel Xeon)."]}}